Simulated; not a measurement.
{"formula": "CaMn4Al8", "space_group": "I4/mmm", "property": "magnetic ground state among collinear orders", "method": {"name": "r²SCAN", "program": "dft", "known_error": "On metals of V to Ni other than oxides and halides in our tests, it told rightly whether a magnet has a net moment or is an antiferromagnet in 82 of 96, made strong magnets' net moments 14% too large on average, and gave moments to 13 of 22 that have no magnetic order."}, "notes": ["The moments are spins alone, and a site's is that within a sphere whose radius is about 0.4 of its atom's shortest bond.", "A label such as Al1 counts that element's sites, in the structure's order.", "r²SCAN can give a metal moments that are too large, or that the real one lacks, and can choose the wrong order."], "caution": "Some of these results are doubtful; see the notes after them.", "values": {"magnetic_order": "antiferromagnetic", "kind_of_order_is_decided_in_this_method": true, "net_moment_μB_per_formula_unit": 0.0, "site_moments_μB": {"Mn": [3.09, -3.09, 2.95, -2.95], "Al1": [0.03, -0.03, 0.0], "Al2": [0.08, -0.08, 0.04, -0.04, 0.0]}, "list_of_orders": [{"order": "the ground state's order (spins opposed in half of the Mn–Mn pairs at 2.63 Å, half at 4.44 Å and all at 5.25 Å)", "energy_meV_per_magnetic_atom": -3.7}, {"order": "parallel spins", "energy_meV_per_magnetic_atom": 0}, {"order": "spins opposed in all of the Mn–Mn pairs at 2.63 Å, all at 4.44 Å and none at 5.25 Å", "energy_meV_per_magnetic_atom": 6.6}, {"order": "spins opposed in none of the Mn–Mn pairs at 2.63 Å, 1/4 at 4.44 Å and none at 5.25 Å", "energy_meV_per_magnetic_atom": 26}]}, "structure": {"cell": {"a": 8.929, "c": 5.205}, "sites": [["Ca", "2a", 0, 0, 0], ["Mn", "8f", 0.25, 0.25, 0.25], ["Al", "8i", 0.3432, 0, 0], ["Al", "8j", 0.2719, 0.5, 0]], "relaxed_in": "r²SCAN", "starting_structure": "a calculated one from the Materials Project"}, "ground_state": {"method": "r²SCAN", "program": "dft", "energy_above_hull_meV_per_atom": 16}, "notes_on_the_results": {"notes": ["By their coarse meshes of k-points, the list's energies can be several meV off.", "Spins are opposed in half of the Mn–Mn pairs at 2.60 Å.", "This is the lowest state found from 12 collinear starts. The list's distances and energies, per Mn, are from rougher runs with fewer k-points, on the structure relaxed from parallel spins. With the two compared states relaxed and with the full k-points, this state lies 18.4 meV per Mn below parallel spins. The list leaves out further states, from +32 up.", "By our own fit to the orders' energies, the couplings compete. So a non-collinear order, which this search leaves out, is likely to be lower.", "In its magnetic order, a distortion strains the crystal by up to 0.3% and shifts atoms by up to 0.05 Å, which is averaged out in the structure that is given."]}}